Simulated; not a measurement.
{"formula": "Sn4As3P", "space_group": "P4/mmm", "property": "relaxed structure and formation energy", "method": {"name": "r²SCAN", "program": "dft", "known_error": "On compounds other than oxides and halides in our tests, it missed measured formation enthalpies by 0.06 eV per atom and volumes by 1.6% on average. Its competing phases and elements may have used any of our builds. Put on one zero, their energies agreed within 0.13 meV per atom in nine of ten, but about one magnetic run in fifty ended in another state."}, "notes": ["A learned potential took the relaxation's first steps, and DFT finished it. No distortion of lower symmetry was looked for, except any that an order of spins or orbitals brings, so the crystal may be unstable against one.", "The values with spin–orbit coupling rest on a further run, with no atom moved. All the others leave it out.", "The hull is built from a list of measured and predicted phases of these elements, in the same method. Most of those were relaxed by a learned potential and then loosely by DFT, which in a few left the potential's cell as it was.", "The states at the Fermi level are averaged over about 0.1 eV.", "A label such as Sn1 counts that element's sites, in the structure's order.", "Our list of phases has no other structure of this formula, so none was compared.", "r²SCAN puts grey tin, the reference for Sn, about 0.1 eV per atom too far below white tin, the metal (against the real difference in Mehl et al., arXiv:2010.07168). So a metal's formation energy can be about 0.1 eV too high for each Sn atom, as our fit to measured intermetallics also finds, with a wide scatter. That changes its energy above the hull only where elemental Sn is a competing phase."], "values": {"formation_energy_eV_per_atom": -0.034, "energy_above_hull_meV_per_atom": 37, "cohesive_energy_eV_per_atom": 3.16, "band_gap_eV": 0.0, "states_at_fermi_level_per_eV_per_atom": 0.34, "unenhanced_sommerfeld_coefficient_mJ_per_K2_per_mol_of_atoms": 0.79, "density_g_per_cm3": 6.53, "volume_Å3_per_atom": 23.23, "magnetic_order": "none", "formation_energy_with_spin_orbit_eV_per_atom": -0.028, "band_gap_with_spin_orbit_eV": 0.0, "states_at_fermi_level_with_spin_orbit_per_eV_per_atom": 0.34, "dimensions_of_bonding": 3, "is_polar": false, "nearest_neighbours_Å": {"Sn–P": 2.78, "Sn–As": 2.84}, "neighbours": {"Sn1": "6 As (4 at 2.85 and 2 at 2.87 Å) [SnAs₆ octahedron]", "Sn2": "2 As at 2.84 Å and 4 P at 2.85 Å [SnAs₂P₄ octahedron]", "Sn3": "1 P at 2.78 Å and 5 As (4 at 2.85 and 1 at 2.93 Å) [SnPAs₅ octahedron]", "As1": "6 Sn (4 at 2.85 and 2 at 2.93 Å)", "As2": "6 Sn (1 at 2.84, 4 at 2.85 and 1 at 2.87 Å)", "P": "6 Sn (2 at 2.78 and 4 at 2.85 Å)"}, "shortest_distances_of_other_pairs_Å": {"Sn–Sn": 3.99}, "lowest_mixture_of_other_formulas": [{"formula": "SnAs", "space_group": "C2/m", "share_of_atoms": 0.75, "formation_energy_eV_per_atom": -0.077, "structure_is_by_analogy": true}, {"formula": "SnP", "space_group": "P-3", "share_of_atoms": 0.25, "formation_energy_eV_per_atom": -0.053, "structure_is_from": "our own calculations"}], "energy_above_that_mixture_meV_per_atom": 37}, "structure": {"cell": {"a": 4.034, "c": 11.42}, "sites": [["Sn", "1a", 0, 0, 0], ["Sn", "1b", 0, 0, 0.5], ["Sn", "2h", 0.5, 0.5, 0.2563], ["As", "1c", 0.5, 0.5, 0], ["As", "2g", 0, 0, 0.2513], ["P", "1d", 0.5, 0.5, 0.5]], "relaxed_in": "r²SCAN", "before_relaxation": {"source": "a calculated one from the Alexandria database", "space_group": "P4/mmm", "cell": {"a": 4.066, "c": 11.471}, "sites": [["Sn", "1a", 0, 0, 0], ["Sn", "1b", 0, 0, 0.5], ["Sn", "2h", 0.5, 0.5, 0.256], ["As", "1c", 0.5, 0.5, 0], ["As", "2g", 0, 0, 0.251], ["P", "1d", 0.5, 0.5, 0.5]]}}, "notes_on_the_results": {"notes": ["Through its 6 As, Sn1 shares edges with 12 Sn, and corners with 6 Sn (Sn–As–Sn 180°). Through its 2 As and 4 P, Sn2 shares edges with 12 Sn, and corners with 6 Sn (Sn–P/As–Sn 180°). Through its 5 As and 1 P, Sn3 shares edges with 12 Sn, and corners with 6 Sn (Sn–P/As–Sn 178 to 180°).", "The formation energy is relative to grey Sn, black As (not its usual form) and black P (measured enthalpies usually start from red P or else from white P, which lies higher).", "No moments survive from a start with parallel spins."]}, "run_times": {"relaxation_and_ground_state": ["The learned potential PET-MAD, first guess at the structure, which DFT may not use (8 atoms): 14 s on 4 vCPUs (AMD EPYC).", "r²SCAN single point, 4 runs (8 atoms): from 6 s (243 k-points, light settings) to 14 s (432 k-points) on 4 vCPUs (AMD EPYC), summing to 38 s.", "r²SCAN relaxation (8 atoms, 196 k-points, 4 steps): 14 s on 4 vCPUs (AMD EPYC).", "r²SCAN single point with band energies (8 atoms, 256 k-points, bands at 115 k-points): 16 s on 4 vCPUs (AMD EPYC).", "r²SCAN single point with density of states (8 atoms, 147 k-points, 1,176-point k-mesh for the density of states): 17 s on 4 vCPUs (AMD EPYC).", "r²SCAN+SOC single point with density of states (8 atoms, 147 k-points, 1,176-point k-mesh for the density of states): 16 s on 16 vCPUs (AMD EPYC).", "Together these used 11 vCPU-minutes."]}}